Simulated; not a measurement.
{"step": "BHN(C(CH3)(NCH3))(CH3)* → BN(C(CH3)(NCH3))(CH3)* + H*", "face": "Ni(111)", "about": "Part of a network of reactions for the thermal atomic layer deposition of Ni on itself. The slab was cut from the crystal at rev-vdW-DF2's lattice (a = 3.497 Å), and is 6.1 Å thick, with its lowest 50% of atoms held. It's a magnet in rev-vdW-DF2, with up to 0.7 μB on an atom, and the learned potentials that proposed its structures take no spin. In rev-vdW-DF2's tests of this slab with Cl, CO and an adatom, a finer k-mesh than the energies' moved an energy of adsorption by up to 0.01 eV (0.8%), a wider cell (where the site was the same) by 0.007 eV (0.4%), and more held layers by 0.01 eV (0.6%), where the percentages are of those energies' mean size. r²SCAN+rVV10 makes the clean slab a stronger magnet than rev-vdW-DF2 does (0.81 μB an atom against 0.65), and can stand apart on it: counted from CH₄ and H₂, it puts a C atom 0.48 eV higher, against at most 0.13 on the pure metals without spin.", "method": "Plane-wave PAW DFT in our DFT code. rev-vdW-DF2 made the structures and vibrations, from starts that learned potentials proposed, and r²SCAN+rVV10, optB88-vdW and RPBE are single points on those structures. optB88-vdW is close kin to rev-vdW-DF2, so their agreement shows little, and RPBE has no dispersion, so it binds large fragments too weakly. A star marks what is adsorbed. Each fragment is alone in its cell on a clean face, where a film that grows is crowded and rough. Energies are electronic, with no zero-point energy unless they say so. The slab is Ni64, with its lowest 32 atoms held, in a cell of 0.85 nm² by 25 Å, with a dipole correction. Its k-mesh is 2×2 shifted for structures and 3×3 shifted for energies, which are extrapolated from a Gaussian smearing of 0.2 eV. Each energy had a search for lower electronic states. rev-vdW-DF2's also tested for a magnet, and the other methods have spin only where it found one. Wavenumbers are with the slab held still, so by the reduced mass the stretch of a bond to one of its atoms is too low, by up to about half where that atom is much the lighter. Reactants and products are each at their lowest found, and apart, from runs that aren't among those timed here. Atoms count as bonded within 1.22 times the sum of their covalent radii plus 0.1 Å, and hollows of different stacking aren't told apart.", "search": "The learned potential PET-MAD began 18 scans and 40 guesses with the bonds half made, and refined the lowest, which it also tried at 24 other places. Another learned potential climbed from 32 copies of the lowest tops. DFT tried 3 of the lowest paths, and a lower one may exist. Moves between sites and conformers are taken to be faster than the step. One calculator jumped between all these structures, which is the likely cause of any warning on its trajectory's energy.", "known_errors": ["Against 15 barriers of small molecules on Ru, Rh, Ir and NiAl, derived from measurements (three are those of functionals that match molecular beams, one of them RPBE), the mean absolute error was 0.41 eV (46% of the mean size) in rev-vdW-DF2, 0.50 (55%) in r²SCAN+rVV10, 0.35 (39%) in optB88-vdW and 0.16 (18%) in RPBE. On average rev-vdW-DF2 put the 7 from the gas 0.56 eV (77%) too low, the 5 splittings on the surface 0.29 eV (31%) too low and the 3 recombinations 0.28 eV (22%) too high. In rev-vdW-DF2, 29 differences between them of over 0.2 eV (0.87 on average) were 58% off, and 86% had the right sign. So rev-vdW-DF2 missed our pass mark (0.2 eV and 25%, with differences under 50% off and 85% right in sign). RPBE met it. Trends between faces are barely tested. No measured case had a halogen, a precursor or a large ligand, or was on Mo or a silicide.", "A random 162 steps were searched again on PET-MAD alone, about three times as hard and from another seed. In rev-vdW-DF2 its top was over 0.1 eV lower (about 14% of a typical barrier) in 24, and that much higher in 11. Only 10 of the lower ones were converged saddles that lead to the products, and those were at most 0.5 eV lower.", "As a test of the program alone, VASP made r²SCAN+rVV10 single points on the same structures for 1099 steps of smaller fragments without spin. Its barriers differed from our DFT code's by a mean 0.004 eV (0.6% of their mean size), and by at most 0.03."], "outcome": "The top is a saddle that was converged on DFT's forces, with a negative curvature along its mode. DFT relaxations from its two sides gave the structures before and after it. Those could stop at 0.05 eV/Å, so either may be a shelf and no true minimum.", "top_above_the_reactants_eV": {"rev-vdW-DF2": 0.08, "r²SCAN+rVV10": 0.13, "optB88-vdW": 0.1, "RPBE": 0.07, "range": "0.06 eV, of values near zero (0.05 eV without RPBE)"}, "reaction_energy_eV": {"rev-vdW-DF2": -0.39, "r²SCAN+rVV10": -0.31, "optB88-vdW": -0.38, "RPBE": -0.39, "range": "0.08 eV, 22% of their mean size (0.08 eV without RPBE)", "signs": "agree"}, "rates": {"about": "By transition-state theory, at kT/h over the highest in free energy of the top and the two sides, with no tunnelling, diffusion or count of equivalent paths. Where two fragments meet, a constant is per site, and is to be multiplied by both coverages. The adsorbate's atoms vibrate harmonically on a rigid slab, with imaginary modes and those under 50 cm⁻¹ raised to that, which understates the entropy of what is loosely bound.", "°C": [200, 300, 400], "forward": {"rev-vdW-DF2_zero_point_change_to_the_top_eV": -0.09, "rev-vdW-DF2_prefactor_over_the_top_at_300_°C_per_s": "1.6e+13", "log10_rate_constant_per_s": {"rev-vdW-DF2": [13.0, 13.1, 13.1], "r²SCAN+rVV10": [12.6, 12.8, 12.9], "optB88-vdW": [13.0, 13.1, 13.1], "RPBE": [13.0, 13.1, 13.1], "range": [0.4, 0.3, 0.2], "range_without_RPBE": [0.4, 0.3, 0.2]}}, "backward": {"rev-vdW-DF2_zero_point_change_to_the_top_eV": -0.04, "rev-vdW-DF2_prefactor_over_the_top_at_300_°C_per_s": "7.5e+12", "log10_rate_constant_per_s": {"rev-vdW-DF2": [8.0, 8.9, 9.5], "r²SCAN+rVV10": [8.5, 9.3, 9.9], "optB88-vdW": [8.1, 9.0, 9.6], "RPBE": [8.0, 8.9, 9.5], "range": [0.5, 0.4, 0.4], "range_without_RPBE": [0.5, 0.4, 0.4]}}}, "in_rev-vdW-DF2": {"apart": {"BHN(C(CH3)(NCH3))(CH3)*": "B to 3 Ni; H to 1 Ni; N to 1 Ni", "BN(C(CH3)(NCH3))(CH3)*": "B to 3 Ni; N to 1 Ni", "H*": "H to 3 Ni"}, "along_the_path": {"before": {"eV_against_the_top_on_the_structures_mesh": -0.08, "parting_B1–H2_Å": 1.38, "bonded": "B to 3 Ni; H to 1 Ni; N to 1 Ni"}, "top": {"eV_against_the_top_on_the_structures_mesh": 0.0, "parting_B1–H2_Å": 1.62, "bonded": "B to 3 Ni; H to 1 Ni; N to 1 Ni"}, "after": {"eV_against_the_top_on_the_structures_mesh": -0.45, "parting_B1–H2_Å": 2.84, "bonded": "B to 3 Ni; H to 3 Ni; N to 1 Ni"}}, "at_the_top": {"bonds_to_the_slab_Å": {"B1–Ni(s)": [1.95, 1.97, 1.97], "H2–Ni(s)": [1.53], "N13–Ni(s)": [1.96]}, "own_bonds_Å": {"B1–N3": 1.45, "N3–C4": 1.47, "N3–C8": 1.37, "C8–C9": 1.51, "C8–N13": 1.32, "N13–C14": 1.47}, "bader_charge_e": -0.01, "bader_charges_e": {"B1": 0.83, "N3": -1.42, "C4": 0.33, "C8": 1.01, "C9": 0.02, "N13": -1.08, "C14": 0.3}, "work_function_eV": {"clean": 5.33, "with_it": 3.39}, "d_band_centre_of_the_bonded_atoms_when_clean_eV": -1.46, "moment_of_the_cell_μB": {"clean": 41.45, "with_it": 39.79}, "largest_move_of_a_slab_atom_Å": 0.33, "wavenumbers_cm-1": "488i 52 62 95 106 130 172 191 203 232 250 296 307 360 394 435 470 547 567 611 788 948 1003 1017 1053 1069 1093 1101 1130 1229 1334 1354 1379 1405 1414 1419 1433 1448 1451 1461 1523 1712 2881 2927 2936 2949 2967 2995 3020 3031 3073", "structure_Å": "B1 0.00 0.00 1.33; H2 -1.62 0.02 1.38; N3 0.43 -0.05 2.72; C4 -0.29 0.81 3.67; H5 0.41 1.39 4.28; H6 -0.96 0.23 4.32; H7 -0.90 1.51 3.08; C8 1.51 -0.80 3.14; C9 1.69 -0.96 4.63; H10 1.96 -2.00 4.86; H11 2.50 -0.32 5.00; H12 0.78 -0.72 5.18; N13 2.34 -1.36 2.29; C14 3.44 -2.14 2.89; H15 4.16 -2.39 2.10; H16 3.07 -3.09 3.31; H17 3.97 -1.58 3.67; Ni(s) -1.31 0.79 0.09; Ni(s) -0.07 -1.40 -0.03; Ni(s) 1.18 0.83 -0.02; Ni(s) 2.36 -1.33 0.33"}}, "run_times": ["a search for a fragment's poses with the learned potential PET-MAD (81 atoms): 633 s on 16 vCPUs (AMD EPYC).", "a search for a step's saddles with the learned potential PET-MAD (81 atoms): 512 s on 16 vCPUs (AMD EPYC).", "rev-vdW-DF2 search for a saddle and its ends in our DFT code, with the learned potential PET-MAD choosing the steps (81 atoms): 1,299 s on 16 vCPUs (AMD EPYC).", "rev-vdW-DF2 relaxation of a slab in our DFT code (64 atoms): 78 s on 16 vCPUs (AMD EPYC).", "rev-vdW-DF2 single point on a slab in our DFT code, with a search for lower electronic states, 3 runs (64 to 81 atoms): 123 to 378 s each on 16 vCPUs (AMD EPYC).", "r²SCAN+rVV10 single point on a slab in our DFT code, with a search for lower electronic states, 2 runs (64 to 81 atoms): 601 to 859 s each on 16 vCPUs (AMD EPYC).", "optB88-vdW single point on a slab in our DFT code, with a search for lower electronic states, 2 runs (64 to 81 atoms): 153 to 463 s each on 16 vCPUs (AMD EPYC, Intel Xeon).", "RPBE single point on a slab in our DFT code, with a search for lower electronic states, 2 runs (64 to 81 atoms): 148 to 187 s each on 16 vCPUs (AMD EPYC, Intel Xeon).", "searches for saddles and their ends with a learned potential, and not DFT (81 atoms): 13 s on one shared H100.", "rev-vdW-DF2 force constants of an adsorbate by finite differences in our DFT code, 3 runs (81 atoms): 816 to 2,214 s each on 16 vCPUs (AMD EPYC, Intel Xeon)."]}